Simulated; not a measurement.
{"formula": "Sr3PtAu2", "space_group": "Cmmm", "property": "electric field gradients and quadrupole couplings", "method": {"name": "r²SCAN", "program": "dft", "known_error": "In our tests on 74 crystals, 83 quadrupole couplings of various elements lay typically 10% from the measured ones, and within 25% four times in five, though small ones can be far off."}, "notes": ["Spin–orbit coupling is left out, which can move the gradients at and beside Pt and Au. In our tests it moved some heavy elements' by next to nothing, and Bi's in Bi₂Se₃ by over half."], "caution": "Some of these results are doubtful; see the notes after them.", "structure": {"cell": {"a": 5.307, "b": 15.916, "c": 7.528}, "sites": [["Sr", "4k", 0, 0, 0.2446], ["Sr", "8n", 0, 0.3301, 0.2402], ["Pt", "4i", 0, 0.1637, 0], ["Au", "2b", 0.5, 0, 0], ["Au", "2c", 0.5, 0, 0.5], ["Au", "4j", 0, 0.1662, 0.5]], "relaxed_in": "r²SCAN", "starting_structure": "a calculated one from the Alexandria database"}, "values": {"sites": null}, "ground_state": {"method": "r²SCAN", "program": "dft", "energy_above_hull_meV_per_atom": 66, "magnetic_order": "none"}, "notes_on_the_results": {"notes": ["The gradients are for atoms at rest. Vzz is the tensor's principal value of largest size, in 10²¹ V/m², and η its asymmetry. C_Q is the size of eQVzz/h, for ¹⁹⁷Au, which has spin 3/2 and Q = +547 mb (Stone, IAEA, INDC(NDS)-0833, 2021). A site's number counts its element's sites in the structure's order. None is given as a value, since a gradient at Au didn't settle.", "At Au1, Vzz = −3.69 along c and η = 0.24, so ¹⁹⁷Au has C_Q = 48.9 MHz and its NQR line at 24.7 MHz. A coarser mesh of k-points changes it by 12%.", "At Au2, Vzz = −1.66 along b and η = 0.92, so ¹⁹⁷Au has C_Q = 22.0 MHz and its NQR line at 12.4 MHz. A coarser mesh of k-points changes it by 16%.", "The gradient at Au3 didn't settle, since its Vzz of about +2.50 changes by 1.06 on a coarser mesh of k-points.", "By Löwdin's projections, Au1's d orbitals hold 9.70 electrons, and dxy + dx²−y² − (dxz + dyz)/2 − dz² is 0.00, with z along the axis of Vzz; Au2's d orbitals hold 9.71 electrons, and dxy + dx²−y² − (dxz + dyz)/2 − dz² is 0.00, with z along the axis of Vzz. These counts move charge from anions to cations, so they compare only between sites with like neighbours, and to about 0.03 electron. A positive imbalance makes Vzz more positive, but uneven p orbitals, which aren't counted, often outweigh it.", "Vzz at other sites: Sr1 −0.95, Sr2 +0.69, Pt −0.76. Vzz at Pt is unsure, since it changes much with the k-points.", "At another element's site that isn't called unsure, a coarser mesh of k-points may change the gradient by up to a quarter, or by 0.04 × 10²¹ V/m² where it is small."]}, "run_times": {"this_property": ["r²SCAN single point with electric field gradients, 2 runs (12 atoms, 800 eV cutoff): 23 s (320 k-points) and 72 s (576 k-points) on 16 vCPUs.", "r²SCAN single point (12 atoms, 320 k-points): 13 s on 16 vCPUs (AMD EPYC).", "Together these used 29 vCPU-minutes."]}}